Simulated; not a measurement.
{"formula": "BaPt3", "space_group": "R-3m", "property": "surface energy and work function", "of": {"face": "(0 0 0 1)", "termination": "half a plane of Ba, with Pt at 2.47 Å beneath it as cut"}, "method": {"name": "r²SCAN on a slab", "program": "dft", "known_error": "In our r²SCAN tests, work functions were 0.2 eV too low on average and up to 0.7 (37 faces of 16 crystals), and five elements' mean surface energies within 21% of measurement; compounds' are untested."}, "notes": ["The surface stress is rough: in our test on one face of a metal, it went from 0.8 to 1.9 N/m with the mesh and the thickness.", "The cut leaves half of one plane on each side, and a face that ends in a whole plane can have very different values.", "The cut breaks 38.6 Ba–Pt (2.97 to 3.79 Å) bonds per nm², for the two new faces together.", "The slab is bare and stoichiometric. A learned potential (PET-OMat) chose its cut and starting positions, from which r²SCAN relaxed it. A reconstruction may have been missed, and no other thickness was tried.", "The values leave out spin–orbit coupling."], "caution": "Some of these results are doubtful; see the notes after them.", "values": {"surface_energy_J_per_m2": 0.92, "work_function_eV": 1.55, "tensile_surface_stress_averaged_over_directions_N_per_m": 0.7, "outer_atoms_move_out_from_slab_middle_A": {"Ba": -0.43}}, "structure": {"cell": {"a": 4.576, "c": 16.3}, "sites": [["Ba", "3a", 0, 0, 0], ["Pt", "3b", 0, 0, 0.5], ["Pt", "6c", 0, 0, 0.182]], "relaxed_in": "r²SCAN", "starting_structure": "a calculated one from the Alexandria database", "slab": {"atoms": 24, "thickness_A": 16.3, "surface_cell": {"a": 4.58, "b": 7.93, "gamma": 90.0}}}, "ground_state": {"method": "r²SCAN", "program": "dft", "energy_above_hull_meV_per_atom": 0, "magnetic_order": "none"}, "notes_on_the_results": {"notes": ["Those differ slightly, which adds to the error of any difference between the runs, and can by itself fail a check."]}, "run_times": {"this_property": ["The learned potential PET-OMat, first guess at the structure, which DFT may not use (4 atoms): 12 s on 4 vCPUs (AMD EPYC).", "The learned potential PET-OMat, screening and relaxations of candidate slabs, 3 runs (at most 112 atoms): from 29 s (1 face) to 2.4 min (13 faces) on 16 vCPUs (Intel Xeon), summing to 3.4 min.", "r²SCAN relaxation in a fixed cell, 4 runs (cell with vacuum): from 23 s (16 atoms, 64 k-points, 5 steps) to 55 s (32 atoms, 30 k-points, 6 steps) on 16 vCPUs (AMD EPYC), summing to 2.3 min.", "r²SCAN single point (24 atoms, 84 k-points, cell with vacuum): 99 s on 16 vCPUs (Intel Xeon).", "r²SCAN single point, 5 runs: from 22 s (20 atoms, 96 k-points, cell with vacuum) to 64 s (32 atoms, 63 k-points, cell with vacuum) on 16 vCPUs, summing to 3.2 min.", "r²SCAN single point, 2 runs (4 atoms): 61 s (2,448 k-points) and 1.9 min (2,208 k-points) on 4 vCPUs.", "Together these used 3.0 vCPU-hours.", "These runs were for 4 cuts of its faces together."]}}